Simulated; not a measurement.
{"formula": "Sr2YFe2GaO7", "space_group": "Cc", "property": "Bader charges", "method": {"name": "r²SCAN+U (U = 2.5 eV on Fe), with Bader's analysis of the density", "program": "our DFT code", "known_error": "In our tests on over 100 crystals, our DFT code's and VASP's mean charges of an element differed by 0.01 e in the median, and by about 0.3 e at most, in perchlorates, where our DFT code's match a calculation with all the electrons."}, "notes": ["A Bader charge is not an oxidation state: in a salt it's usually smaller, and in an alloy it also counts how the atoms share the space.", "Our own script averages the atoms' charges, and gives any maximum of the density on a bond between two like atoms of a non-metal or metalloid to those atoms.", "The remaining notes are on the crystal's structure and ground state.", "In our tests on oxides, the gap in r²SCAN with a U missed measured ones by 0.5 eV on average, and was about as often too wide as too narrow.", "r²SCAN+U can choose the wrong magnetic order, or give one to a crystal that really has none."], "caution": "The crystal's structure or ground state is in some doubt; see the notes after the results.", "structure": {"cell": {"a": 22.639, "b": 5.846, "c": 5.566, "beta": 101.95}, "sites": [["Sr", "4a", 0, 0.2157, 0], ["Sr", "4a", 0.1926, 0.2241, 0.1622], ["Y", "4a", 0.3453, 0.2898, 0.3293], ["Fe", "4a", 0.2658, 0.2416, 0.7376], ["Fe", "4a", 0.4265, 0.224, 0.933], ["Ga", "4a", 0.0956, 0.3244, 0.5621], ["O", "4a", 0.0232, 0.189, 0.5641], ["O", "4a", 0.0959, 0.3953, 0.2305], ["O", "4a", 0.1678, 0.1876, 0.6875], ["O", "4a", 0.2788, 0.4519, 0.0165], ["O", "4a", 0.2801, 0.0577, 0.4656], ["O", "4a", 0.4086, 0.4404, 0.6599], ["O", "4a", 0.4174, 0.0665, 0.2325]], "relaxed_in": "r²SCAN+U (U = 2.5 eV on Fe)", "starting_structure": "a calculated one from the Materials Project"}, "values": {"mean_charges_e": {"Sr": 1.6, "Y": 2.2, "Fe": 1.35, "Ga": 1.86, "O": -1.42}, "mean_basin_volumes_Å3": {"Sr": 16.9, "Y": 12.5, "Fe": 10.8, "Ga": 9.4, "O": 14.7}}, "ground_state": {"method": "r²SCAN+U", "program": "our DFT code", "energy_above_hull_meV_per_atom": 59, "magnetic_order": "antiferromagnetic"}, "notes_on_the_results": {"notes": ["The remaining notes are on the crystal's structure and ground state.", "The crystal's relaxation moved far from the starting structure.", "The lowest calculated mixture of competing phases rests on the fitted energy of Fe, with which that metal's compounds are usually off by 0.1 eV for each of its atoms, and seldom by over 0.3. Alloys and other metal-rich compounds of Fe are left out in r²SCAN+U, and one of them might lower the mixture."]}, "run_times": {"this_property": ["Our DFT code, r²SCAN+U single point with Bader charges (52 atoms, 60 k-points, spin-polarised): 5.1 min on 16 vCPUs (AMD EPYC)."]}}